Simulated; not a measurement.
{"formula": "CoFe2O4", "space_group": "Imma", "property": "the thermal expansion, the Grüneisen parameter, and the volume and bulk modulus when warm", "method": {"name": "quasi-harmonic phonons, starting from the crystal as relaxed in r²SCAN+U (U = 2.3 eV on Co and 2.5 eV on Fe)", "program": "The DFT code; the learned potential PET-OMat", "settings": {"functional": "PBEsol", "axes": false}, "run_in": "PBEsol", "in_general": "Phonons at a few wavevectors are calculated with the crystal pulled and pushed, after relaxing it in the chosen functional. Grüneisen's relation gives the expansion, at the volume of 0 K. Further anharmonicity and magnetic disorder are left out. For 50 simple crystals at 300 K, PBEsol and r²SCAN were typically 5–10% off measurement, and one time in ten a quarter off (Adachi, 2009; Corruccini and Gniewek, 1961; others). The DFT code gives the forces and stresses. Our own scripts take the compliance and the phonons by finite differences, and sum over the modes. Learned potentials, on structures that they relaxed, usually guide the choice of wavevectors and swelling.", "caveats": ["The real crystal is a cubic spinel that is mostly inverse, with Co and Fe mixed on the octahedral sites. This is an ordered model of the wholly inverse one, in Imma, whose a and b axes lie at 45° to the cube's."]}, "values": {"mean_linear_thermal_expansion_at_300_K_by_PBEsol_in_10⁻⁶/K": null, "mean_linear_thermal_expansion_from_300_to_1000_K_by_PBEsol_in_10⁻⁶/K": null, "mean_Grüneisen_parameter_at_300_K_by_PBEsol": null, "thermal_pressure_coefficient_at_300_K_by_PBEsol_in_MPa/K": null, "Reuss_bulk_modulus_at_300_K_by_PBEsol_in_GPa": null, "heat_capacity_at_constant_pressure_at_300_K_by_PBEsol_in_J/(K·mol_of_atoms)": null, "volume_at_300_K_with_vibrations_by_PBEsol_in_Å³_per_atom": null, "mean_linear_thermal_expansion_at_300_K_in_the_full_quasi-harmonic_approximation_by_PBEsol_in_10⁻⁶/K": null, "share_of_the_positive_part_of_the_expansion_at_300_K_that_modes_with_a_negative_Grüneisen_parameter_cancel_by_PBEsol_in_%": null}, "structure": {"cell": {"a": 5.953, "b": 5.903, "c": 8.431}, "sites": [["Co", "4a", 0, 0, 0], ["Fe", "4c", 0.25, 0.25, 0.25], ["Fe", "4e", 0, 0.25, 0.6197], ["O", "8h", 0, 0.0147, 0.2503], ["O", "8i", 0.2435, 0.25, 0.0112]], "relaxed_in": "r²SCAN+U (U = 2.3 eV on Co and 2.5 eV on Fe)", "starting_structure": "a guess, made by putting its elements into the structure of NiFe2O4 from the Materials Project"}, "notes_on_the_results": {"notes": ["Thermal expansion, quasi-harmonic to first order, in the DFT code with PBEsol, after relaxing the crystal again in that method, to 9.88 Å³ per atom. There it has lost its gap, so it is in another electronic state. Its largest moment there is 3.37 μB, where r²SCAN+U gave 3.96. The expansion isn't settled, since the crystal is unstable near the volume that zero-point motion gives it, with an imaginary mode of 88i cm⁻¹ at q = (1/2, 0, 1/2), which has 65% of its kinetic energy on Co. In a magnet that may only mean that small shifts of the atoms put the electrons in another state, or in a metal that the functional overstates the moments. Here q is in the reciprocal axes of the conventional cell."]}, "run_times": {"this_calculation": ["PBEsol single point, 21 runs (14 atoms, spin-polarised): from 10 s (4×4×4 k-mesh) to 84 s (300 k-points) on 4 vCPUs, summing to 17 min.", "PBEsol single point, 71 runs (spin-polarised): from 34 s (14 atoms, 9×9×9 k-mesh) to 5.4 min (28 atoms, 108 k-points) on 16 vCPUs, summing to 2.7 h.", "PBEsol relaxation (14 atoms, 300 k-points, spin-polarised, 6 steps): 56 s on 16 vCPUs (AMD EPYC).", "The learned potential PET-OMat, relaxation, and quasi-harmonic phonons in supercells (14-atom unit cell): 56 s on 4 vCPUs (Intel Xeon).", "Together these used 45 vCPU-hours."]}}